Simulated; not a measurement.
{"step": "Co(CH2CHCH2)(CO)3* + H* → Co(CO)3* + CH3CHCH2*", "face": "Co(0001)", "about": "Part of a network of reactions for the thermal atomic layer deposition of Co on itself. The slab was cut from the crystal at rev-vdW-DF2's lattice (a = 2.478, c = 4.003 Å), and is 6.0 Å thick, with its lowest 50% of atoms held. It's a magnet in rev-vdW-DF2, with up to 1.7 μB on an atom, and the learned potentials that proposed its structures take no spin. In rev-vdW-DF2's tests of this slab with Cl, CO and an adatom, a finer k-mesh than the energies' moved an energy of adsorption by up to 0.02 eV (1.2%), a wider cell (where the site was the same) by 0.01 eV (0.7%), and more held layers by 0.02 eV (0.9%), where the percentages are of those energies' mean size. r²SCAN+rVV10 makes the clean slab a stronger magnet than rev-vdW-DF2 does (1.80 μB an atom against 1.67), and can stand apart on it: counted from CH₄ and H₂, it puts a C atom 0.67 eV higher, against at most 0.13 on the pure metals without spin.", "method": "Plane-wave PAW DFT in our DFT code. rev-vdW-DF2 made the structures and vibrations, from starts that learned potentials proposed, and r²SCAN+rVV10, optB88-vdW and RPBE are single points on those structures. optB88-vdW is close kin to rev-vdW-DF2, so their agreement shows little, and RPBE has no dispersion, so it binds large fragments too weakly. A star marks what is adsorbed. Each fragment is alone in its cell on a clean face, where a film that grows is crowded and rough. Energies are electronic, with no zero-point energy unless they say so. The slab is Co100, with its lowest 50 atoms held, in a cell of 1.33 nm² by 25 Å, with a dipole correction. Its k-mesh is 2×2 shifted for structures and 2×2 shifted for energies, which are extrapolated from a Gaussian smearing of 0.2 eV. Each energy had a search for lower electronic states. rev-vdW-DF2's also tested for a magnet, and the other methods have spin only where it found one. Wavenumbers are with the slab held still, so by the reduced mass the stretch of a bond to one of its atoms is too low, by up to about half where that atom is much the lighter. Reactants and products are each at their lowest found, and apart, from runs that aren't among those timed here. For a metal complex that any cycle doses, a whole silane, H2, O2, O3 and N2O, that is only among the forms in which it lands from the gas. Atoms count as bonded within 1.22 times the sum of their covalent radii plus 0.1 Å, and hollows of different stacking aren't told apart.", "search": "The learned potential PET-MAD began 96 scans, and refined the lowest, which it also tried at 72 other places. Another learned potential climbed from 32 copies of the lowest tops. DFT tried 4 of the lowest paths, and a lower one may exist. Moves between sites and conformers are taken to be faster than the step. One calculator jumped between all these structures, which is the likely cause of any warning on its trajectory's energy. This is a second and harder search, whose top is given in place of the first one's.", "known_errors": ["Against 15 barriers of small molecules on Ru, Rh, Ir and NiAl, derived from measurements (three are those of functionals that match molecular beams, one of them RPBE), the mean absolute error was 0.41 eV (46% of the mean size) in rev-vdW-DF2, 0.50 (55%) in r²SCAN+rVV10, 0.35 (39%) in optB88-vdW and 0.16 (18%) in RPBE. On average rev-vdW-DF2 put the 7 from the gas 0.56 eV (77%) too low, the 5 splittings on the surface 0.29 eV (31%) too low and the 3 recombinations 0.28 eV (22%) too high. In rev-vdW-DF2, 29 differences between them of over 0.2 eV (0.87 on average) were 58% off, and 86% had the right sign. So rev-vdW-DF2 missed our pass mark (0.2 eV and 25%, with differences under 50% off and 85% right in sign). RPBE met it. Trends between faces are barely tested. No measured case had a halogen, a precursor or a large ligand, or was on Mo or a silicide.", "In all 26 whole reactions that were checked against tabulated enthalpies (of metal halides, carbonyls and RuO₄), all four methods put the way from the gaseous precursor to the film too far uphill, by a mean 1.6 to 1.9 eV a molecule (47% to 57% of the mean size). Their spread doesn't show this error, and how it's shared among the steps is unknown.", "A random 162 steps were searched again on PET-MAD alone, about three times as hard and from another seed. In rev-vdW-DF2 its top was over 0.1 eV lower (about 14% of a typical barrier) in 24, and that much higher in 11. Only 10 of the lower ones were converged saddles that lead to the products, and those were at most 0.5 eV lower.", "As a test of the program alone, VASP made r²SCAN+rVV10 single points on the same structures for 1099 steps of smaller fragments without spin. Its barriers differed from our DFT code's by a mean 0.004 eV (0.6% of their mean size), and by at most 0.03."], "outcome": "The top is a saddle that was converged on DFT's forces, with a negative curvature along its mode. DFT relaxations from its two sides gave the structures before and after it. Those could stop at 0.05 eV/Å, so either may be a shelf and no true minimum.", "top_above_the_reactants_eV": {"rev-vdW-DF2": 1.13, "r²SCAN+rVV10": 1.15, "optB88-vdW": 1.18, "RPBE": 1.16, "range": "0.05 eV, 4% of their mean size (0.05 eV without RPBE)"}, "reaction_energy_eV": {"rev-vdW-DF2": -0.21, "r²SCAN+rVV10": -0.38, "optB88-vdW": -0.24, "RPBE": -0.39, "range": "0.18 eV, 59% of their mean size (0.17 eV without RPBE)", "signs": "agree"}, "rates": {"about": "By transition-state theory, at kT/h over the highest in free energy of the top and the two sides, with no tunnelling, diffusion or count of equivalent paths. Where two fragments meet, a constant is per site, and is to be multiplied by both coverages. The adsorbate's atoms vibrate harmonically on a rigid slab, with imaginary modes and those under 50 cm⁻¹ raised to that, which understates the entropy of what is loosely bound.", "°C": [200, 300, 400], "forward": {"rev-vdW-DF2_zero_point_change_to_the_top_eV": -0.06, "rev-vdW-DF2_prefactor_over_the_top_at_300_°C_per_s": "1.5e+13", "log10_rate_constant_per_s": {"rev-vdW-DF2": [1.8, 3.8, 5.3], "r²SCAN+rVV10": [1.5, 3.6, 5.1], "optB88-vdW": [1.2, 3.3, 4.9], "RPBE": [1.4, 3.6, 5.1], "range": [0.6, 0.5, 0.4], "range_without_RPBE": [0.6, 0.5, 0.4]}}, "backward": {"rev-vdW-DF2_zero_point_change_to_the_top_eV": -0.12, "rev-vdW-DF2_prefactor_over_the_top_at_300_°C_per_s": "3.5e+12", "log10_rate_constant_per_s": {"rev-vdW-DF2": [-0.4, 1.9, 3.5], "r²SCAN+rVV10": [-2.4, 0.2, 2.1], "optB88-vdW": [-1.3, 1.1, 2.8], "RPBE": [-2.7, 0.0, 1.9], "range": [2.3, 1.9, 1.6], "range_without_RPBE": [2.0, 1.7, 1.4]}}}, "in_rev-vdW-DF2": {"apart": {"Co(CH2CHCH2)(CO)3*": "Co to 3 Co; C to 1 Co; C to 3 Co (×3); O to 1 Co", "H*": "H to 3 Co", "Co(CO)3*": "Co to 3 Co; C to 3 Co (×2); C to 1 Co", "CH3CHCH2*": "C to 3 Co; C to 1 Co"}, "along_the_path": {"before": {"eV_against_the_top_on_the_structures_mesh": -0.45, "parting_Co1–C2_Å": 2.11, "forming_C2–H16_Å": 2.36, "bonded": "Co to 3 Co; C to 1 Co; C to 3 Co (×2); C to 2 Co; O to 1 Co (×2); H to 3 Co"}, "top": {"eV_against_the_top_on_the_structures_mesh": 0.0, "parting_Co1–C2_Å": 2.26, "forming_C2–H16_Å": 1.52, "bonded": "Co to 3 Co; C to 1 Co; C to 3 Co (×3); O to 1 Co (×2)"}, "after": {"eV_against_the_top_on_the_structures_mesh": -0.93, "parting_Co1–C2_Å": 3.74, "forming_C2–H16_Å": 1.1, "bonded": "Co to 4 Co; C to 2 Co (×3); H to 1 Co (×2); C to 3 Co; O to 1 Co (×2)"}}, "at_the_top": {"bonds_to_the_slab_Å": {"Co1–Co(s)": [2.37, 2.42, 2.68], "C5–Co(s)": [2.08], "C7–Co(s)": [2.11, 2.17, 2.29], "C12–Co(s)": [2.0, 2.06, 2.12], "O13–Co(s)": [2.13], "C14–Co(s)": [2.07, 2.1, 2.1], "O15–Co(s)": [2.13]}, "own_bonds_Å": {"Co1–C2": 2.26, "C2–C5": 1.49, "C5–C7": 1.45, "Co1–C10": 1.77, "C10–O11": 1.15, "Co1–C12": 1.93, "C12–O13": 1.24, "Co1–C14": 1.89, "C14–O15": 1.23, "Co1–H16": 1.6}, "bader_charge_e": -1.41, "bader_charges_e": {"Co1": 0.5, "C2": -0.12, "C5": -0.1, "C7": -0.3, "C10": 0.94, "O11": -1.11, "C12": 0.39, "O13": -1.07, "C14": 0.41, "O15": -1.07}, "work_function_eV": {"clean": 5.22, "with_it": 5.0}, "d_band_centre_of_the_bonded_atoms_when_clean_eV": -1.39, "moment_of_the_cell_μB": {"clean": 165.6, "with_it": 163.0}, "largest_move_of_a_slab_atom_Å": 0.15, "wavenumbers_cm-1": "973i 49 55 80 103 111 135 142 175 179 214 221 225 259 275 305 337 344 350 377 432 435 460 466 485 513 527 700 752 805 903 977 1025 1047 1131 1174 1269 1353 1391 1473 1509 1544 2009 2611 2776 2986 3018 3080", "structure_Å": "Co1 0.00 0.00 1.93; C2 1.93 0.72 2.85; H3 1.42 1.45 3.48; H4 2.16 -0.21 3.38; C5 3.13 1.30 2.19; H6 3.37 2.34 2.45; C7 4.23 0.49 1.71; H8 5.24 0.95 1.92; H9 4.22 -0.58 2.06; C10 -0.84 -0.26 3.47; O11 -1.38 -0.42 4.47; C12 -0.69 1.75 1.51; O13 -0.76 2.82 2.12; C14 0.32 -1.82 1.55; O15 0.38 -2.90 2.13; H16 1.46 0.43 1.44; Co(s) -0.84 -1.15 -0.02; Co(s) 1.63 -1.06 0.09; Co(s) 0.53 1.17 -0.06; Co(s) 3.00 1.12 0.12; Co(s) 4.18 -1.07 0.03; Co(s) 5.47 1.08 0.03; Co(s) -1.95 1.03 0.13; Co(s) -0.76 3.29 0.05; Co(s) 0.48 -3.28 0.04"}}, "notes": ["Whatever has over nine atoms other than H is in a wider cell than the rest. Each energy is taken against its own cell's clean slab."], "doubts": ["Some of these results are doubtful; see the notes after them."], "notes_on_the_results": {"doubts": ["Co(CH2CHCH2)(CO)3* has a ligand that touches its Co only by another atom than the usual C, which is 2.51 Å away.", "Co(CH2CHCH2)(CO)3* changes the cell's moment by -3.0 μB in rev-vdW-DF2, but by +0.1 in r²SCAN+rVV10, so their magnetic states may differ.", "Co(CO)3* has a ligand that touches its Co only by another atom than the usual C, which is 2.59 Å away.", "Co(CO)3* has a ligand that touches its Co only by another atom than the usual C, which is 2.38 Å away.", "The top changes the cell's moment by -2.6 μB in rev-vdW-DF2, but by +0.0 in r²SCAN+rVV10, so their magnetic states may differ."]}, "run_times": ["a search for a fragment's poses with the learned potential PET-MAD (115 atoms): 8,367 s on 16 vCPUs (Intel Xeon).", "a search for a step's saddles with the learned potential PET-MAD (116 atoms): 6,353 s on 16 vCPUs (AMD EPYC).", "rev-vdW-DF2 search for a saddle and its ends in our DFT code, with the learned potential PET-MAD choosing the steps, 2 runs (116 atoms): 2,011 to 6,827 s each on 16 vCPUs (AMD EPYC, Intel Xeon).", "rev-vdW-DF2 relaxation of a slab in our DFT code (100 atoms): 225 s on 16 vCPUs (AMD EPYC).", "rev-vdW-DF2 single point on a slab in our DFT code, with a search for lower electronic states, 3 runs (100 to 116 atoms): 552 to 873 s each on 16 vCPUs (Intel Xeon).", "r²SCAN+rVV10 single point on a slab in our DFT code, with a search for lower electronic states, 2 runs (100 to 116 atoms): 836 to 2,250 s each on 16 vCPUs (Intel Xeon).", "optB88-vdW single point on a slab in our DFT code, with a search for lower electronic states, 2 runs (100 to 116 atoms): 289 to 1,345 s each on 16 vCPUs (AMD EPYC, Intel Xeon).", "RPBE single point on a slab in our DFT code, with a search for lower electronic states, 2 runs (100 to 116 atoms): 297 to 506 s each on 16 vCPUs (AMD EPYC, Intel Xeon).", "searches for saddles and their ends with a learned potential, and not DFT (116 atoms): 26 s on one shared H100.", "rev-vdW-DF2 force constants of an adsorbate by finite differences in our DFT code, 3 runs (116 atoms): 1,768 to 6,550 s each on 16 vCPUs (Intel Xeon)."]}